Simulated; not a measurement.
{"material": "amorphous SiO₂/largely crystalline HfO₂ with an oxide layer of 50% Gd and 50% Sm", "family": "dipole layers between amorphous silica and largely crystalline hafnia", "design": {"dopant": "Sm", "codopant": "Gd", "share": 50}, "added_cations_1e14_per_cm2": {"Gd": 3.63, "Sm": 3.63}, "method": "Learned potentials made this structure. NEP89 quenched the two films, and PET-MAD relaxed them, and then, with every mass set to 25 u, melted the middle of the stack at 5000 K, held it at 3200 K for 4.5 ps, cooled it to 1400 K in 9 ps and then to 100 K, and relaxed it. r²SCAN in VASP at 420 eV (PAW, Γ point, dipole correction) then relaxed it for up to 12 steps, towards 0.12 eV/Å. Atoms tagged 0 stayed where the potentials put them, and those tagged 2 moved as one body. A threshold shift is the vacuum step of a blank, which is the same stack with a layer of HfO₂, less this stack's. The learned potential is poor for open 4f shells, so it melted Y in place of Gd, and only the DFT relaxation tells the two apart. There Gd is trivalent, with its 4f electrons held in the core, so their levels are left out of the gap. The learned potential is poor for open 4f shells, so it melted Y in place of Sm, and only the DFT relaxation tells the two apart. There Sm is trivalent, with its 4f electrons held in the core, so their levels are left out of the gap. Our DFT code has no PAW file of Eu, Gd or Yb with 4f in the core, so VASP calculated these cells. The undoped ones are our DFT code's.", "check_against_measurements": "This method missed its check: for six elements, differences between mean shifts were 0.32 V off, where 0.25 was allowed and predicting no change gives 0.44. That supports a large change's direction, and not its size. The other quantities are unchecked. Measured with Gd alone, in other stacks: about −0.35 V from a cap of unknown dose, though +0.11 V without the gate's silicon overlayer (Caraveo-Frescas et al., Applied Physics Letters, 2012). No measured shift was compared for Sm.", "limits": "There is no silicon channel, gate metal or fixed charge, and the layer was put at the interface by hand. The potentials have no explicit long-range electrostatics. PET-MAD's energies favour large dipoles more than r²SCAN's do, so it probably exaggerates differences between layers. The slab's free faces can set its gap. The melt's height is fixed by an assumed volume for each oxide, which the added thickness mostly repeats.", "note": "This is one small glass. Its step scatters from glass to glass by 0.6 to 1.2 V, depending on the layer, so only the mean of many is a prediction. A state's shares are of its weight inside VASP's PAW spheres, and another division would give other shares.", "caution": "Some of these results are doubtful; see the notes after them.", "zero_of_the_shifts": "The blank only adds HfO₂ to HfO₂, which should shift nothing, yet its vacuum step lies 0.26 ± 0.05 V from that of the stack with no layer, for an unknown cause. So the zero of these shifts is unsure by about that much, and those from the blank were mostly more negative than the measured ones.", "threshold_shift_of_all_cells_V": {"mean": -0.564, "standard_error": 0.083, "cells": 127, "mean_from_the_stack_with_no_layer": -0.296}, "r2SCAN": {"vacuum_step_hafnia_less_silica_eV": -1.637, "slab_gap_eV": 4.102, "highest_filled_state_shares": {"Si": 0.01, "O": 0.97, "Hf": 0.0, "Gd": 0.0, "Sm": 0.02}, "lowest_empty_state_shares": {"Si": 0.0, "O": 0.15, "Hf": 0.84, "Gd": 0.0, "Sm": 0.0}, "threshold_shift_V": 0.164, "largest_force_left_eV_per_angstrom": 0.76, "dopants": {"Gd": {"effective_coordination_number": 5.25, "oxygen_bond_angstrom": 2.271, "share_of_its_oxygens_on_Si": 0.27, "share_of_its_oxygens_on_Hf": 0.82}, "Sm": {"effective_coordination_number": 5.78, "oxygen_bond_angstrom": 2.348, "share_of_its_oxygens_on_Si": 0.41, "share_of_its_oxygens_on_Hf": 0.64}}, "Si_O_Si_bridges": 43, "oxygens_on_one_Si": 10, "O_O_bonds": 0}, "structure_from_the_learned_potentials": {"cell_angstrom": [10.5, 10.5, 29.0], "elements": "Si Si O O O O O Si O O Si O O O Si O O O Si O O Si Si O O O O Si O O O O Si O Si O Si O Si O O O O O Si O Si Si Si O O Si Si O O O O O O Si O O O O O Si O Si Si O Si O O O O Hf O Hf Hf Hf O O O O O O Hf Hf Hf O O O Hf Hf Hf O O O O O Hf O O O O Hf Hf O O Hf O Hf O O O Hf Hf O O O Hf Hf O O Hf O Hf Hf O Hf O Hf O O O O O O O O O O O O Gd O Sm O O Sm O Gd O O O O O Gd O Gd O O Sm Sm", "tags": "00011101010000001100100100011011000111101101111110000000010110110001011022212212211211211212211211212222111122221212121212111122212211111111222211111111111111111111", "positions_angstrom": [[7.484, 8.54, 6.042], [7.099, 0.85, 6.031], [1.597, 6.34, 5.7], [4.906, 9.511, 11.427], [7.311, 6.135, 11.914], [9.834, 0.805, 11.066], [4.735, 9.194, 8.709], [4.052, 8.174, 11.047], [6.748, 2.186, 5.165], [0.047, 8.888, 11.35], [2.865, 2.581, 6.168], [6.34, 3.605, 7.275], [8.898, 7.745, 6.089], [1.711, 3.65, 5.731], [1.023, 4.974, 6.342], [5.766, 0.5, 6.931], [5.087, 4.719, 11.979], [10.275, 3.11, 11.415], [5.43, 6.338, 5.806], [4.28, 2.982, 5.527], [5.667, 1.485, 11.781], [6.027, 9.98, 8.181], [9.657, 0.68, 7.861], [8.862, 2.618, 16.261], [5.428, 6.012, 7.421], [2.886, 7.628, 7.657], [1.308, 4.886, 7.944], [3.684, 3.916, 11.91], [1.755, 6.354, 10.083], [9.919, 5.189, 6.15], [6.478, 0.26, 9.528], [0.568, 6.625, 12.463], [6.574, 5.019, 8.058], [10.076, 2.051, 8.656], [5.82, 3.424, 5.734], [1.644, 1.802, 10.012], [5.287, 0.46, 10.639], [1.879, 3.436, 15.453], [0.108, 8.198, 12.829], [6.456, 7.503, 5.376], [4.036, 0.99, 9.756], [9.915, 5.274, 10.044], [7.07, 8.876, 7.591], [1.174, 8.857, 13.851], [6.018, 5.701, 11.055], [6.407, 4.922, 9.662], [1.988, 6.36, 11.681], [2.515, 2.371, 14.403], [9.397, 9.773, 10.581], [3.097, 2.569, 7.767], [2.08, 8.963, 5.571], [1.762, 10.338, 6.401], [2.645, 7.499, 6.052], [8.332, 1.097, 7.051], [2.472, 10.2, 7.845], [7.482, 9.965, 5.231], [10.321, 6.966, 8.101], [2.819, 8.696, 10.111], [4.007, 6.961, 5.363], [0.549, 5.843, 9.082], [3.439, 1.458, 15.409], [2.395, 1.121, 5.647], [9.509, 9.966, 8.961], [3.562, 3.436, 10.358], [0.201, 0.15, 6.731], [9.241, 6.435, 6.979], [7.943, 5.784, 7.671], [0.073, 2.054, 10.231], [3.154, 8.936, 8.579], [5.109, 7.021, 10.639], [3.072, 2.23, 9.381], [5.884, 4.93, 5.078], [5.623, 4.151, 21.905], [5.625, 7.651, 21.899], [8.151, 0.657, 22.099], [0.224, 7.822, 19.813], [8.148, 7.656, 22.096], [4.367, 0.651, 23.482], [5.758, 0.693, 19.785], [9.616, 4.153, 23.494], [2.897, 7.648, 22.089], [5.395, 10.027, 14.022], [0.303, 6.131, 15.978], [0.376, 0.664, 21.901], [6.161, 2.544, 15.203], [1.526, 4.216, 17.93], [4.368, 4.149, 23.488], [6.315, 1.324, 13.667], [2.781, 9.251, 18.243], [5.656, 2.403, 23.862], [7.203, 0.612, 18.284], [0.372, 4.151, 21.911], [9.617, 7.654, 23.483], [5.406, 4.107, 19.673], [8.098, 2.485, 18.135], [3.217, 2.397, 23.917], [1.712, 9.368, 20.197], [1.605, 2.411, 20.308], [0.408, 9.406, 23.845], [6.718, 3.924, 18.121], [1.785, 9.402, 22.378], [0.374, 7.65, 21.901], [2.901, 0.654, 22.092], [3.218, 9.399, 23.903], [9.674, 2.014, 19.262], [0.635, 0.716, 19.764], [2.817, 5.865, 18.661], [8.045, 0.326, 13.606], [8.467, 5.909, 23.916], [9.62, 0.655, 23.486], [5.627, 0.661, 21.903], [1.781, 2.401, 22.391], [1.35, 7.716, 18.143], [5.656, 9.402, 23.85], [9.357, 4.389, 18.017], [7.033, 5.904, 22.388], [0.117, 4.283, 16.206], [8.148, 4.154, 22.108], [4.136, 5.832, 20.158], [3.218, 5.904, 23.914], [5.426, 7.625, 19.716], [7.035, 9.406, 22.386], [1.902, 0.655, 18.176], [9.079, 7.255, 18.967], [8.139, 9.18, 18.431], [6.616, 7.851, 18.104], [4.365, 7.648, 23.478], [1.78, 5.898, 22.39], [8.469, 9.404, 23.914], [7.72, 3.741, 14.987], [0.407, 5.906, 23.862], [7.032, 2.405, 22.393], [9.146, 9.139, 16.784], [9.728, 9.668, 19.639], [6.809, 9.32, 20.283], [4.446, 9.707, 19.311], [6.66, 5.886, 20.058], [6.863, 2.466, 20.265], [1.335, 5.974, 20.172], [9.817, 3.978, 14.264], [8.469, 2.404, 23.922], [5.656, 5.902, 23.854], [0.408, 2.401, 23.865], [2.897, 4.15, 22.105], [0.208, 4.01, 19.696], [9.237, 8.018, 13.646], [9.265, 4.993, 12.061], [7.785, 2.998, 13.087], [1.436, 1.325, 13.778], [7.708, 5.904, 17.827], [4.511, 2.159, 19.19], [0.371, 8.225, 15.946], [8.01, 9.262, 11.153], [3.51, 2.878, 13.166], [3.105, 7.476, 12.202], [3.921, 7.491, 18.25], [4.108, 4.456, 18.052], [7.303, 8.8, 13.062], [7.608, 5.525, 15.703], [3.076, 2.572, 17.491], [2.52, 9.197, 16.248], [2.447, 4.923, 12.201], [9.728, 1.806, 13.229], [3.122, 9.99, 14.404]]}, "structure_after_r2SCAN": {"cell_angstrom": [10.5, 10.5, 29.0], "elements": "Si Si O O O O O Si O O Si O O O Si O O O Si O O Si Si O O O O Si O O O O Si O Si O Si O Si O O O O O Si O Si Si Si O O Si Si O O O O O O Si O O O O O Si O Si Si O Si O O O O Hf O Hf Hf Hf O O O O O O Hf Hf Hf O O O Hf Hf Hf O O O O O Hf O O O O Hf Hf O O Hf O Hf O O O Hf Hf O O O Hf Hf O O Hf O Hf Hf O Hf O Hf O O O O O O O O O O O O Gd O Sm O O Sm O Gd O O O O O Gd O Gd O O Sm Sm", "tags": "00011101010000001100100100011011000111101101111110000000010110110001011022212212211211211212211211212222111122221212121212111122212211111111222211111111111111111111", "positions_angstrom": [[7.484, 8.54, 6.042], [7.099, 0.85, 6.031], [1.597, 6.34, 5.7], [4.838, 9.562, 11.449], [7.344, 6.372, 11.892], [10.128, 0.681, 11.015], [4.735, 9.194, 8.709], [4.126, 8.19, 10.927], [6.748, 2.186, 5.165], [0.01, 8.673, 11.127], [2.865, 2.581, 6.168], [6.34, 3.605, 7.275], [8.898, 7.745, 6.089], [1.711, 3.65, 5.731], [1.023, 4.974, 6.342], [5.766, 0.5, 6.931], [5.181, 4.909, 11.89], [10.047, 3.036, 11.406], [5.43, 6.338, 5.806], [4.28, 2.982, 5.527], [5.859, 1.343, 11.932], [6.027, 9.98, 8.181], [9.657, 0.68, 7.861], [9.461, 2.456, 15.851], [5.428, 6.012, 7.421], [2.886, 7.628, 7.657], [1.308, 4.886, 7.944], [3.856, 4.051, 11.6], [1.852, 6.412, 9.99], [9.919, 5.189, 6.15], [6.453, 0.287, 9.52], [0.753, 6.61, 12.436], [6.574, 5.019, 8.058], [10.076, 2.051, 8.656], [5.82, 3.424, 5.734], [1.692, 2.155, 10.064], [5.343, 0.512, 10.692], [2.518, 3.465, 14.978], [0.211, 8.17, 12.661], [6.456, 7.503, 5.376], [4.039, 1.098, 9.911], [10.033, 5.296, 10.105], [7.07, 8.876, 7.591], [1.356, 8.926, 13.502], [6.134, 5.863, 10.971], [6.522, 4.966, 9.667], [2.105, 6.363, 11.574], [2.909, 2.32, 13.911], [9.447, 9.764, 10.523], [3.097, 2.569, 7.767], [2.08, 8.963, 5.571], [1.762, 10.338, 6.401], [2.645, 7.499, 6.052], [8.332, 1.097, 7.051], [2.472, 10.2, 7.845], [7.482, 9.965, 5.231], [10.321, 6.966, 8.101], [2.819, 8.736, 10.112], [4.007, 6.961, 5.363], [0.589, 5.866, 9.075], [4.115, 1.449, 14.64], [2.395, 1.121, 5.647], [9.461, 9.953, 8.909], [3.817, 3.666, 10.033], [0.201, 0.15, 6.731], [9.241, 6.435, 6.979], [7.943, 5.784, 7.671], [0.088, 2.081, 10.236], [3.154, 8.936, 8.579], [5.224, 7.131, 10.443], [3.136, 2.344, 9.365], [5.884, 4.93, 5.078], [6.724, 4.269, 21.347], [6.727, 7.77, 21.341], [9.252, 0.776, 21.542], [1.341, 7.935, 19.3], [9.249, 7.774, 21.538], [5.468, 0.769, 22.925], [6.72, 0.792, 19.254], [10.718, 4.272, 22.937], [3.998, 7.766, 21.532], [5.723, 9.841, 13.996], [0.402, 6.171, 15.744], [1.477, 0.782, 21.343], [6.278, 2.487, 15.519], [2.596, 4.496, 17.33], [5.469, 4.267, 22.93], [6.418, 1.25, 13.86], [3.833, 9.294, 17.631], [6.758, 2.521, 23.304], [8.181, 0.682, 17.844], [1.474, 4.269, 21.354], [10.718, 7.772, 22.926], [6.501, 4.267, 19.08], [9.134, 2.503, 17.842], [4.318, 2.515, 23.359], [2.85, 9.434, 19.615], [2.738, 2.496, 19.772], [1.51, 9.524, 23.288], [7.768, 3.986, 17.47], [2.886, 9.52, 21.82], [1.476, 7.768, 21.343], [4.002, 0.772, 21.534], [4.319, 9.517, 23.346], [10.849, 2.013, 18.698], [1.83, 0.804, 19.206], [3.896, 5.988, 18.121], [8.149, 0.297, 13.73], [9.568, 6.027, 23.358], [10.721, 0.773, 22.928], [6.729, 0.779, 21.345], [2.882, 2.519, 21.833], [2.458, 7.702, 17.634], [6.757, 9.52, 23.292], [10.319, 4.273, 17.555], [8.134, 6.022, 21.83], [0.782, 4.28, 15.708], [9.249, 4.273, 21.55], [5.253, 5.957, 19.604], [4.319, 6.022, 23.356], [6.516, 7.738, 19.15], [8.136, 9.524, 21.829], [3.106, 0.733, 17.633], [10.215, 7.439, 18.393], [9.214, 9.352, 18.042], [7.711, 8.031, 17.593], [5.467, 7.767, 22.92], [2.882, 6.017, 21.832], [9.571, 9.523, 23.356], [7.897, 3.663, 15.16], [1.508, 6.024, 23.304], [8.134, 2.523, 21.835], [10.098, 9.471, 16.344], [10.878, 9.771, 19.172], [7.86, 9.433, 19.777], [5.511, 9.805, 18.708], [7.772, 6.001, 19.458], [7.984, 2.602, 19.71], [2.48, 6.093, 19.679], [10.196, 4.002, 14.057], [9.57, 2.522, 23.364], [6.758, 6.021, 23.297], [1.51, 2.519, 23.307], [3.998, 4.268, 21.548], [1.367, 4.099, 19.126], [9.422, 7.968, 13.573], [9.294, 5.054, 12.187], [7.794, 2.924, 13.345], [1.727, 1.278, 13.561], [8.823, 6.104, 17.142], [5.612, 2.33, 18.674], [1.131, 8.251, 15.664], [8.048, 9.416, 11.164], [3.708, 2.803, 12.586], [3.275, 7.433, 12.109], [5.025, 7.596, 17.674], [5.222, 4.62, 17.488], [7.438, 8.703, 13.07], [8.047, 5.582, 15.137], [4.313, 2.692, 16.771], [3.242, 9.158, 15.701], [2.558, 4.906, 12.015], [9.886, 1.7, 13.359], [3.466, 9.938, 13.698]]}, "notes_on_the_results": {"known_limit": "Where our DFT code holds a lanthanide's 4f shell in the core, it uses pslibrary's PAW files with an added f projector. That projector was set by agreement with VASP, so a repeat in VASP isn't wholly independent. "}, "run_times": ["melt and quench of 2 cells with the learned potential PET-MAD, 64 runs (164 atoms): 3,923 to 6,856 s each on 4 vCPUs (AMD EPYC).", "r²SCAN relaxation in VASP, 127 runs (164 atoms): 1,276 to 7,498 s each on 16 vCPUs (AMD EPYC, Intel Xeon).", "HSE06 single point in VASP, 4 runs (164 atoms): 1,474 to 2,266 s each on 16 vCPUs (AMD EPYC)."]}